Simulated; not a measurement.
{"formula": "Nb3Al2N", "space_group": "P4_132", "property": "surface energy and work function", "of": {"face": "(1 1 1)", "terminations": ["Nb (out of Nb3N), with Al at 0.36 Å beneath it as cut", "Nb2N (out of Nb3N), with Al at 0.36 Å beneath it as cut"]}, "method": {"name": "r²SCAN on a slab", "program": "dft", "known_error": "In our r²SCAN tests, work functions were 0.2 eV too low on average and up to 0.7 (37 faces of 16 crystals), and five elements' mean surface energies within 21% of measurement; compounds' are untested."}, "notes": ["The surface stress is rough: in our test on one face of a metal, it went from 0.8 to 1.9 N/m with the mesh and the thickness.", "The cut shares one plane's atoms unevenly between the two sides, and a face that ends in a whole plane can have very different values.", "The cut breaks 31.5 Nb–Al (2.88 to 3.00 Å), 14.0 Nb–Nb (2.93 to 2.97 Å), 7.0 Nb–N (2.20 Å) and 3.5 Al–Al (2.60 Å) bonds per nm², for the two new faces together.", "The slab's two sides differ, so its energy and stress are their means, and any pair of numbers is in the order of the terminations.", "The slab is bare and stoichiometric. A learned potential (PET-OMat) chose its cut and starting positions, from which r²SCAN relaxed it, with its middle held. A reconstruction may have been missed, and no other thickness was tried."], "values": {"mean_surface_energy_J_per_m2": 2.31, "work_function_eV": [4.07, 3.78], "mean_tensile_surface_stress_averaged_over_directions_N_per_m": 2.0, "outer_atoms_move_out_from_slab_middle_A": [{"Nb": -0.17}, {"N": -0.39, "Nb": -0.19}]}, "structure": {"cell": {"a": 7.036}, "sites": [["Nb", "12d", 0.125, 0.2051, 0.4551], ["Al", "8c", 0.0716, 0.0716, 0.0716], ["N", "4a", 0.375, 0.375, 0.375]], "relaxed_in": "r²SCAN", "starting_structure": "a calculated one from the Materials Project", "slab": {"atoms": 72, "thickness_A": 12.2, "surface_cell": {"a": 9.95, "b": 9.95, "gamma": 60.0}}}, "ground_state": {"method": "r²SCAN", "program": "dft", "energy_above_hull_meV_per_atom": 0, "magnetic_order": "none"}, "notes_on_the_results": {"notes": ["Another cut of this face gives 2.3 J/m², as the mean of its two sides."]}, "run_times": {"this_property": ["The learned potential PET-OMat, first guess at the structure, which DFT may not use (24 atoms): 12 s on 4 vCPUs (AMD EPYC).", "The learned potential PET-OMat, screening and relaxations of candidate slabs, 5 runs: from 48 s (at most 112 atoms, 1 face) to 2.5 min (at most 200 atoms, 3 faces) on 16 vCPUs (AMD EPYC), summing to 7.0 min.", "r²SCAN relaxation in a fixed cell (72 atoms, 24 k-points, cell with vacuum, 5 steps): 6 s on one H100 GPU.", "r²SCAN relaxation in a fixed cell, 3 runs (cell with vacuum, 6 steps): from 31 s to 1.9 min (both of those: 72 atoms, 16 k-points) on 16 vCPUs (AMD EPYC), summing to 3.3 min.", "r²SCAN single point, 6 runs: from 2.1 min (72 atoms, 36 k-points, cell with vacuum) to 14 min (24 atoms, 672 k-points) on 4 vCPUs, summing to 37 min.", "r²SCAN single point (72 atoms, 36 k-points, cell with vacuum): 1.7 min on 16 vCPUs (AMD EPYC).", "Together these used 5.7 vCPU-hours and 6 s of an H100.", "These runs were for 4 cuts of its faces together."]}}